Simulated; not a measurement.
{"formula": "ScZr2Au", "space_group": "P4mm", "property": "plasma frequency and Fermi velocity", "method": {"name": "r²SCAN", "program": "The DFT code and BoltzTraP2 26.3.1", "known_error": "In our tests on 28 metals, its plasma frequencies missed the measured ones by 13% in the median and were mostly too high, most of all in the magnets Fe and FeSn, at 1.7 and 2.6 times the measured."}, "notes": ["BoltzTraP2 interpolated the bands from 544 irreducible k-points. The sums over the Fermi surface are at 300 K, without spin–orbit coupling. The plasma frequency is Drude's, unscreened. All electrons are taken to have one mean free path λ, which isn't calculated. Correlations that make electrons heavier are left out.", "These are the figures of the magnetic order that is given, and can change much with that order."], "caution": "The crystal's structure or ground state is in some doubt; see the notes after the results.", "structure": {"cell": {"a": 3.257, "c": 8.173}, "sites": [["Sc", "1a", 0, 0, 0], ["Zr", "1a", 0, 0, 0.4524], ["Zr", "1b", 0.5, 0.5, 0.7167], ["Au", "1b", 0.5, 0.5, 0.2146]], "relaxed_in": "r²SCAN", "starting_structure": "a calculated one from the Alexandria database"}, "values": {"plasma_frequency_eV": 3.02, "rms_fermi_velocity_1e5_m_per_s": 3.31, "resistivity_times_mean_free_path_1e-16_ohm_m2": 19.5, "lowest_plasma_frequency_eV": 2.75, "highest_plasma_frequency_eV": 3.14, "resistivity_times_mean_free_path_along_best_axis_1e-16_ohm_m2": 18.5, "resistivity_times_mean_free_path_along_worst_axis_1e-16_ohm_m2": 22.1, "spin_polarisation_of_current_percent": -16}, "ground_state": {"method": "r²SCAN", "program": "dft", "energy_above_hull_meV_per_atom": 93, "magnetic_order": "ferromagnetic", "kind_of_order_is_decided_in_this_method": false}, "notes_on_the_results": {"notes": ["The plasma frequency is 3.14 eV in the ab plane and 2.75 along c, with a root mean square of 3.02.", "The resistivity times λ is 18.5 × 10⁻¹⁶ Ω m² in the ab plane and 22.1 along c, with a harmonic mean of 19.5.", "The mean plasma frequency is 1.96 eV for the majority spin and 2.30 eV for the minority spin, which add in squares. In these sums the two spins have 0.36 and 0.33 states per eV and atom, with root-mean-square velocities of 2.96 and 3.67 × 10⁵ m/s. With one relaxation time, the current's spin polarisation is 16%, in favour of the minority spin.", "The remaining notes are on the crystal's structure and ground state.", "The magnetic order is undecided, since the lowest states are too close to rank with confidence. DFT often gives a metal weak moments that the real one lacks, so this one's may not be real."]}, "run_times": {"this_property": ["r²SCAN single point with band energies, 5 runs (4 atoms, 2,400 k-points, spin-polarised): from 16 s (bands at 92 k-points) to 24 s (bands at 320 k-points) on 16 vCPUs (AMD EPYC), summing to 95 s.", "BoltzTraP2, band interpolation and Boltzmann transport, 3 runs (4 atoms, 9 bands): from 7 s (92 irreducible k-points) to 9 s (544 irreducible k-points) on 4 vCPUs (AMD EPYC), summing to 24 s.", "Together these used 27 vCPU-minutes."]}}